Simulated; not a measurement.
{"formula": "Ba3MgGe2O8", "space_group": "P-3m1", "property": "Bader charges", "method": {"name": "r²SCAN, with Bader's analysis of the density", "program": "our DFT code", "known_error": "In our tests on over 100 crystals, our DFT code's and VASP's mean charges of an element differed by 0.01 e in the median, and by about 0.3 e at most, in perchlorates, where our DFT code's match a calculation with all the electrons."}, "notes": ["Sites are numbered by element in the order of the structure's list, and are given only where an element's atoms differ by 0.05 e or more.", "A Bader charge is not an oxidation state: in a salt it's usually smaller, and in an alloy it also counts how the atoms share the space.", "Our own script averages the atoms' charges, and gives any maximum of the density on a bond between two like atoms of a non-metal or metalloid to those atoms.", "The remaining notes are on the crystal's structure and ground state.", "The gap in r²SCAN is typically 20 to 30% too narrow, by our tests."], "values": {"mean_charges_e": {"Ba": 1.6, "Mg": 1.78, "Ge": 2.38, "O": -1.42}, "charges_of_unlike_sites_e": {"Ba1": 1.64, "Ba2": 1.57, "O1": -1.36, "O2": -1.44}, "mean_basin_volumes_Å3": {"Ba": 22.9, "Mg": 4.8, "Ge": 7.7, "O": 15.1}}, "structure": {"cell": {"a": 5.728, "c": 7.385}, "sites": [["Ba", "1a", 0, 0, 0], ["Ba", "2d", "1/3", "2/3", 0.3395], ["Mg", "1b", 0, 0, 0.5], ["Ge", "2d", "1/3", "2/3", 0.7715], ["O", "2d", "1/3", "2/3", 0.0041], ["O", "6i", 0.1689, 0.8311, 0.6773]], "relaxed_in": "r²SCAN", "starting_structure": "a calculated one from the Alexandria database"}, "ground_state": {"method": "r²SCAN", "program": "our DFT code", "energy_above_hull_meV_per_atom": 8, "magnetic_order": "none"}, "run_times": {"this_property": ["Our DFT code, r²SCAN single point with Bader charges (14 atoms, 240 k-points): 12 s on 4 vCPUs (AMD EPYC)."]}}